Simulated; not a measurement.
{"formula": "Dy3CuSnSe7", "space_group": "P6_3", "property": "effective masses", "method": {"name": "r²SCAN without spin–orbit coupling or phonons, as the bare bands' conductivity masses, averaged over each edge's carriers at 300 K", "program": "Our DFT code and BoltzTraP2 26.3.1", "known_error": "We have no test with 4f electrons in the core, and in our tests against HSE06 with spin–orbit coupling, r²SCAN's mean masses were 8% off for the electrons of 12 semiconductors and 13% off for the holes of nine, which were mostly too light."}, "notes": ["A carrier's mass is the harmonic mean over directions.", "The distance to the next band is the least at one k-point, among the states within 0.1 eV of the edge.", "Spin–orbit coupling on its heavy atoms can change the masses markedly.", "Real 4f levels, which are left out, can lie within the gap, and then take the place of a band edge.", "Coordinates of k are in the reciprocal axes of the conventional cell.", "The remaining notes are on the crystal's structure and ground state.", "Dy is calculated as trivalent, with its 4f electrons held in the core, so their moment and levels are left out. Its PAW file is pslibrary's, regenerated with an added f projector that was set by agreement with VASP.", "r²SCAN puts Cu's and Ag's filled d levels too high, so such a compound's gap is typically 0.6 to 1.1 eV too narrow, and can close.", "The ground state's values with spin–orbit coupling are our DFT code's without it, plus the changes that VASP finds in r²SCAN, since our DFT code can't add it with our PAW files that hold 4f electrons in the core."], "structure": {"cell": {"a": 10.17, "c": 6.505}, "sites": [["Dy", "6c", 0.1554, 0.3584, 0], ["Cu", "2a", 0, 0, 0.394], ["Sn", "2b", "1/3", "2/3", 0.5712], ["Se", "2b", "1/3", "2/3", 0.1829], ["Se", "6c", 0.0795, 0.5576, 0.7521], ["Se", "6c", 0.119, 0.2637, 0.4214]], "relaxed_in": "r²SCAN", "starting_structure": "a calculated one from the Materials Project"}, "values": {"electron_mass_mₑ": 0.53, "electron_masses_by_direction_mₑ": {"in the ab plane": 0.92, "along c": 0.28}, "electron_density_of_states_mass_mₑ": 0.92, "effective_density_of_conduction_states_at_300_K_per_cm3": 2.2e+19, "conduction_bottom_at": "near k = (0, 0, 0.36)", "distance_to_the_next_conduction_band_eV": 0.45, "hole_mass_mₑ": 0.98, "hole_masses_by_direction_mₑ": {"in the ab plane": 0.74, "along c": 2.8}, "hole_density_of_states_mass_mₑ": 1.6, "effective_density_of_valence_states_at_300_K_per_cm3": 5.1e+19, "valence_top_at": "near k = (0, 0, 0.36)", "distance_to_the_next_valence_band_eV": 0.0}, "ground_state": {"method": "r²SCAN", "program": "our DFT code", "energy_above_hull_meV_per_atom": 30, "magnetic_order_without_4f_moments": "none"}, "run_times": {"this_property": ["Our DFT code, r²SCAN single point with band energies, 6 runs (24 atoms, 36 k-points): from 21 s (bands at 16 k-points) to 4.7 min (bands at 320 k-points) on 16 vCPUs (AMD EPYC), summing to 14 min.", "Our DFT code, r²SCAN single point with band energies (24 atoms, 36 k-points, bands at 1 k-point): 41 s on 4 vCPUs (AMD EPYC).", "BoltzTraP2, band interpolation and Boltzmann transport (24 atoms, 7 bands, 429 irreducible k-points): 14 s on 4 vCPUs (AMD EPYC).", "Together these used 3.8 vCPU-hours."]}}